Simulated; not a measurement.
{"formula": "NdAuO3", "space_group": "Pbcm", "property": "refractive index and optical absorption", "method": {"name": "r²SCAN by independent particles, moved to HSE06's gap, without excitons, local fields, phonons or spin–orbit coupling", "program": "our DFT code", "known_error": "We have no test with 4f electrons held in the core, and in our tests on 54 other crystals with direct gaps over 1.2 eV, it missed the refractive index measured below the gap by 3% on average."}, "notes": ["If p, d or f levels of Au form a band edge, spin–orbit coupling mixes them, which can brighten a weak or forbidden transition, though not one that parity forbids, and can shrink the spread between polarisations. The 4f electrons of Nd are held in the core, so every transition from or to them is missing, and the real crystal can absorb light below these onsets.", "If this gap lies between the filled and the empty d levels of Au, excitations within that shell can absorb light far below it.", "The onsets share the error of HSE06's gap. In our one test on a compound with trivalent Cu, Ag or Au, the mixed-valent AgO, HSE06's gap was a few tenths of an eV narrower than the measured one, though it often overstates other metals' gaps between d levels.", "Coordinates of k are in the reciprocal axes of the conventional cell.", "The remaining notes are on the crystal's structure and ground state.", "Nd is calculated as trivalent, with its 4f electrons held in the core, so their moment and levels are left out. Its PAW file is pslibrary's, regenerated with an added f projector that was set by agreement with VASP.", "The gap in r²SCAN is usually too narrow, but the 4f levels that are left out, above all Pr's and Tb's, can really lie inside a wide gap, and make the real one narrower still.", "The ground state's values with spin–orbit coupling are our DFT code's without it, plus the changes that VASP finds in r²SCAN, since our DFT code can't add it with our PAW files that hold 4f electrons in the core."], "caution": "Some of these results are doubtful; see the notes after them.", "structure": {"cell": {"a": 3.974, "b": 12.92, "c": 5.653}, "sites": [["Nd", "4d", 0.2361, 0.0805, 0.25], ["Au", "4d", 0.4344, 0.8299, 0.25], ["O", "4c", 0.3167, 0.25, 0], ["O", "8e", 0.2441, 0.5783, 0.5045]], "relaxed_in": "r²SCAN", "starting_structure": "a calculated one from the Alexandria database"}, "values": {"refractive_index_at_long_wavelengths": 2.24, "electronic_permittivity": 5.01, "refractive_index_at_589_nm": 2.32, "refractive_index_at_589_nm_by_polarisation": {"along a": 2.16, "along b": 2.29, "along c": 2.5}, "birefringence_at_long_wavelengths": 0.297, "birefringence_at_589_nm": 0.347, "abbe_number": 20, "onset_of_direct_absorption_at_1_per_μm_eV": 3.67, "onset_above_band_gap_eV": 0.08, "onset_of_direct_absorption_at_10_per_μm_eV": 4.13, "direct_absorption_at_589_nm_per_μm": 0, "efficiency_of_an_ideal_solar_cell_0.5_μm_thick_by_direct_absorption_percent": 0.6}, "ground_state": {"method": "r²SCAN", "program": "our DFT code", "energy_above_hull_meV_per_atom": 0, "magnetic_order_without_4f_moments": "none"}, "notes_on_the_results": {"notes": ["Every transition is moved up by 1.26 eV, which makes the least direct gap 3.59 eV, as in HSE06. That is also its band gap.", "The transition across r²SCAN's least direct gap, at a point near k = (0, 0, 0.36), is weak: its Kane energy 2|p|²/m is 0.07 eV, as a mean over polarisations (0.00 along a, 0.00 along b and 0.20 along c). The first transition at that point whose mean Kane energy is 1 eV or more lies 1.67 eV higher.", "Some polarisation reaches 1 per μm at 3.59 eV, and at 3.85 eV all of them do, a spread of 0.26 eV. By axis, it is first reached at 3.80 eV along a, 3.85 eV along b and 3.59 eV along c.", "Up to 11 eV, the mean ε₂, smoothed by 0.1 eV, has peaks of 4.3 at 4.4 eV, 4.4 at 4.9 eV, 5.6 at 6.5 eV and 5.5 at 9.4 eV.", "Spin–orbit coupling, which is left out, narrows the least direct gap by an estimated 0.06 eV, and may move the onsets by as much.", "In hindsight, the test on AgO probably shows no error of HSE06's."]}, "run_times": {"this_property": ["Our DFT code, HSE06 single point with band energies (20 atoms, 32 k-points, bands at 9 k-points): 6.3 min on 16 vCPUs (Intel Xeon).", "Our DFT code, r²SCAN single point with independent-particle optics (20 atoms, 64 k-points, 178 bands, k·p interpolation between the k-points): 2.1 min on 4 vCPUs (Intel Xeon).", "Our DFT code, r²SCAN single point with independent-particle optics (20 atoms, 64 k-points, 1 k-point for the optics, 49 empty bands): 42 s on 4 vCPUs (Intel Xeon).", "Together these used 1.9 vCPU-hours."]}}